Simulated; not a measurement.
{"formula": "Ca2MgSi2O7", "space_group": "P-42_1m", "property": "the elastic constants, and the bulk, shear and Young's moduli", "method": {"name": "small strains, starting from the crystal as relaxed in PBE", "program": "our DFT code", "run_in": "PBE", "as_run": ["Our DFT code strained the relaxed crystal, in PBE."], "in_general": "The cell is strained slightly along each independent direction, its atoms are relaxed, and the elastic constants are read from the stresses, in the ground state's own method and magnetic order. The moduli are Hill's means for a dense polycrystal at 0 K. They say how a perfect crystal gives at first, and nothing of when it yields or breaks. Our DFT code, VASP or ABINIT gives the forces and stresses, and our own scripts fit the constants to them. Outside our DFT code they also relax the atoms, and they correct VASP's stress for its cutoff."}, "notes": ["Our DFT code strained the relaxed crystal, in PBE."], "structure": {"cell": {"a": 7.899, "c": 5.051}, "sites": [["Ca", "4e", 0.1705, 0.6705, 0.498], ["Mg", "2a", 0, 0, 0], ["Si", "4e", 0.359, 0.859, 0.0696], ["O", "2c", 0, 0.5, 0.8129], ["O", "4e", 0.3569, 0.8569, 0.7501], ["O", "8f", 0.0821, 0.1847, 0.7806]], "relaxed_in": "PBE", "starting_structure": "a calculated one from the Materials Project"}, "values": {"bulk_modulus_in_GPa": 85, "shear_modulus_in_GPa": 32, "Young's_modulus_in_GPa": 85}, "notes_on_the_results": {"notes": ["Elastic constants in GPa (atoms relaxed under strains of about 1%, x along a and y in the plane of a and b): C₁₁ = 137, C₁₂ = 85.1, C₁₃ = 45.1, C₃₃ = 143, C₄₄ = 19.3, C₆₆ = 58.7.", "A polycrystal, by Hill's mean: bulk modulus 84.9 GPa, shear modulus 31.9 GPa, Young's modulus 85.0 GPa, Poisson's ratio 0.33."]}, "run_times": {"this_calculation": ["Our DFT code, PBE relaxation in a fixed cell for the elastic constants, 4 runs (24 atoms, 54 k-points): from 21 s (7 steps) to 41 s (9 steps) on 16 vCPUs (AMD EPYC), summing to 1.9 min.", "Our DFT code, PBE relaxation in a fixed cell for the elastic constants (24 atoms, 54 k-points, 3 steps): 27 s on 4 vCPUs (Intel Xeon).", "Together these used 31 vCPU-minutes."]}}